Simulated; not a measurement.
{"formula": "CsK2PdF5", "space_group": "P4/mbm", "property": "Seebeck coefficient against doping and temperature", "of": {"carriers": "holes"}, "method": {"name": "Boltzmann equation at a constant relaxation time, on HSE06's bands with spin–orbit coupling, as our own script fitted them to its levels and r²SCAN's", "program": "The DFT code and BoltzTraP2 26.3.1", "known_error": "In our only tests with gaps over 1 eV in r²SCAN, on three oxides and TiCoSb, whose gaps reach 2.2 eV, it fell short of all 14 measured coefficients, typically by a third."}, "notes": ["BoltzTraP2 interpolated the bands from 27 k-points that symmetry leaves distinct, and misses further points near the edges by about 1 meV.", "Each mass is that of one parabolic band with as many holes and the same conductivity or Seebeck coefficient.", "The values without an axis are for grains of all orientations side by side.", "While one sign of carrier conducts, the coefficient depends on how the relaxation time changes with energy, and not on its length. The second set of values has scattering in proportion to the density of states, which in doped crystals missed measurements by more, nearly always falling short, and sometimes had the wrong sign.", "Doping only moves the Fermi level in the static crystal's bands, which is crude at 10²¹ per cm³. Phonon drag and polarons are left out, and whether the crystal can be so doped or so heated isn't calculated.", "The remaining notes are on the crystal's structure and ground state.", "In our tests on compounds of Rh, Ir, Pd, Pt or Au with oxygen or a halogen, the gap in r²SCAN was typically 30 to 50% narrower than HSE06's, which may itself be too wide."], "caution": "Some of these results are doubtful; see the notes after them.", "values": {"net_doping_per_cm3": [1e+18, 1e+19, 1e+20, 1e+21], "seebeck_coefficient_microvolt_per_K": {"300 K": [799, 600, 402, 203], "600 K": [839, 641, 442, 242], "900 K": [862, 664, 466, 266]}, "seebeck_coefficient_with_scattering_by_density_of_states_microvolt_per_K": {"300 K": [754, 556, 358, 167], "600 K": [826, 628, 430, 232], "900 K": [863, 665, 467, 268]}, "seebeck_coefficient_by_axis_microvolt_per_K": {"a": {"300 K": [798, 599, 401, 201], "600 K": [836, 637, 438, 238], "900 K": [852, 654, 456, 255]}, "c": {"300 K": [829, 630, 433, 244], "600 K": [888, 692, 494, 296], "900 K": [960, 764, 566, 369]}}, "conductivity_over_relaxation_time_1e18_per_ohm_m_s": {"300 K": [0.0014, 0.014, 0.14, 1.2], "600 K": [0.00065, 0.0065, 0.065, 0.61], "900 K": [0.00042, 0.0042, 0.042, 0.4]}, "conductivity_over_relaxation_time_by_axis_1e18_per_ohm_m_s": {"a": {"300 K": [0.002, 0.02, 0.2, 1.8], "600 K": [0.00092, 0.0092, 0.091, 0.85], "900 K": [0.00057, 0.0057, 0.057, 0.54]}, "c": {"300 K": [0.00019, 0.0019, 0.019, 0.17], "600 K": [0.00013, 0.0013, 0.013, 0.12], "900 K": [0.00011, 0.0011, 0.011, 0.11]}}, "fermi_level_below_the_valence_band_top_eV": {"300 K": [-0.2, -0.14, -0.08, -0.01], "600 K": [-0.45, -0.33, -0.21, -0.08], "900 K": [-0.7, -0.52, -0.35, -0.16]}, "conductivity_mass_in_electron_masses": {"300 K": [20, 20, 20, 23], "600 K": [43, 43, 43, 46], "900 K": [67, 67, 68, 71]}, "seebeck_mass_in_electron_masses": {"300 K": [11, 11, 11, 9.8], "600 K": [7.3, 7.3, 7.2, 6.8], "900 K": [5.8, 5.8, 5.8, 5.5]}, "highest_power_factor_over_relaxation_time_1e10_W_per_m_K2_s": {"300 K": 5.1, "600 K": 3.5, "900 K": 2.8}, "doping_at_that_power_factor_per_cm3": {"300 K": 1e+21, "600 K": 1e+21, "900 K": 1e+21}, "seebeck_coefficient_at_that_power_factor_microvolt_per_K": {"300 K": 203, "600 K": 242, "900 K": 266}, "gap_of_these_bands_eV": 4.56}, "structure": {"cell": {"a": 7.317, "c": 6.211}, "sites": [["Cs", "2a", 0, 0, 0], ["K", "4h", 0.1753, 0.6753, 0.5], ["Pd", "2d", 0, 0.5, 0], ["F", "2b", 0, 0, 0.5], ["F", "8k", 0.3681, 0.8681, 0.2269]], "relaxed_in": "r²SCAN", "starting_structure": "a calculated one from the Materials Project"}, "ground_state": {"method": "r²SCAN", "program": "dft", "energy_above_hull_meV_per_atom": 0, "magnetic_order": "none"}, "notes_on_the_results": {"notes": ["The holes are so heavy that they may hop rather than move in bands, which the calculation assumes.", "The bands are r²SCAN's, corrected by a fit to HSE06's own levels at 20 k-points. Near the edges the fit misses a point that is left out of it by about 6 meV, on average.", "The bands have a gap of 4.56 eV, against a gap of 2.65 eV in r²SCAN with spin–orbit coupling.", "Within 0.3 eV of their top, the valence bands have maxima at A (one valley, shared by 2 bands, 0.01 eV lower) and at M (one valley, shared by 2 bands, 0.10 eV lower). Valleys with a barrier of under 15 meV between them count as one.", "The highest power factor is sought among the dopings of 10¹⁷ to 10²¹ per cm³ that give the coefficient the carriers' own sign, and leave the Fermi level within 0.5 eV of the gap. At 300, 600 and 900 K it is still rising at one of those limits."]}, "run_times": {"this_property": ["r²SCAN+SOC single point with band energies, 4 runs (18 atoms, 36 k-points): from 12 s (bands at 6 k-points) to 20 s (bands at 32 k-points) on 16 vCPUs (AMD EPYC), summing to 63 s.", "Gaussian-process model of a hybrid's correction to the bands, 3 runs: 1 s each on 4 vCPUs (Intel Xeon), summing to 3 s.", "HSE06+SOC single point with band energies, 2 runs (18 atoms, 3×3×3 k-mesh, bands at 7 k-points, light settings): 49 s to 2.5 min each on 32 vCPUs (AMD EPYC).", "BoltzTraP2, band interpolation and Boltzmann transport (18 atoms, 16 bands, 27 irreducible k-points): 4 s on 4 vCPUs (Intel Xeon).", "BoltzTraP2, band interpolation and search for valleys (18 atoms, 16 bands, 27 irreducible k-points): 2 s on 4 vCPUs (Intel Xeon).", "Together these used 2.0 vCPU-hours."]}}